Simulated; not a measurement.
{"material": "amorphous SiO₂/largely crystalline HfO₂ with an oxide layer of 75% Ba and 25% Ca", "family": "dipole layers between amorphous silica and largely crystalline hafnia", "design": {"dopant": "Ca", "codopant": "Ba", "share": 75}, "added_cations_1e14_per_cm2": {"Ba": 5.44, "Ca": 1.81}, "method": "Learned potentials made this structure. NEP89 quenched the two films, and PET-MAD relaxed them, and then, with every mass set to 25 u, melted the middle of the stack at 5000 K, held it at 3200 K for 4.5 ps, cooled it to 1400 K in 9 ps and then to 100 K, and relaxed it. r²SCAN at 500 eV (PAW, Γ point, dipole correction) then relaxed it for up to 12 steps, towards 0.12 eV/Å. Atoms tagged 0 stayed where the potentials put them, and those tagged 2 moved as one body. The undoped stacks' and crystalline oxides' values were calculated beforehand in the DFT code, with the same PAW files. A threshold shift is the vacuum step of a blank, which is the same stack with a layer of HfO₂, less this stack's.", "check_against_measurements": "This method missed its check: for six elements, differences between mean shifts were 0.32 V off, where 0.25 was allowed and predicting no change gives 0.44. That supports a large change's direction, and not its size. The other quantities are unchecked. No measured shift was compared for Ba. No measured shift was compared for Ca.", "limits": "There is no silicon channel, gate metal or fixed charge, and the layer was put at the interface by hand. The potentials have no explicit long-range electrostatics. PET-MAD's energies favour large dipoles more than r²SCAN's do, so it probably exaggerates differences between layers. The slab's free faces can set its gap. The melt's height is fixed by an assumed volume for each oxide, which the added thickness mostly repeats.", "note": "This is one small glass. Its step scatters from glass to glass by 0.6 to 1.2 V, depending on the layer, so only the mean of many is a prediction. A state's shares are as the DFT code divides it among the atoms, and another division would give other shares.", "zero_of_the_shifts": "The blank only adds HfO₂ to HfO₂, which should shift nothing, yet its vacuum step lies 0.26 ± 0.05 V from that of the stack with no layer, for an unknown cause. So the zero of these shifts is unsure by about that much, and those from the blank were mostly more negative than the measured ones.", "threshold_shift_of_all_cells_V": {"mean": -1.33, "standard_error": 0.085, "cells": 128, "mean_from_the_stack_with_no_layer": -1.065}, "r2SCAN": {"vacuum_step_hafnia_less_silica_eV": -0.711, "slab_gap_eV": 4.324, "highest_filled_state_shares": {"Si": 0.0, "O": 0.96, "Hf": 0.04, "Ba": 0.0, "Ca": 0.0}, "lowest_empty_state_shares": {"Si": 0.0, "O": 0.44, "Hf": 0.55, "Ba": 0.01, "Ca": 0.0}, "threshold_shift_V": -1.371, "largest_force_left_eV_per_angstrom": 0.064, "dopants": {"Ba": {"effective_coordination_number": 5.99, "oxygen_bond_angstrom": 2.761, "share_of_its_oxygens_on_Si": 0.57, "share_of_its_oxygens_on_Hf": 0.54}, "Ca": {"effective_coordination_number": 4.71, "oxygen_bond_angstrom": 2.344, "share_of_its_oxygens_on_Si": 0.7, "share_of_its_oxygens_on_Hf": 0.3}}, "Si_O_Si_bridges": 41, "oxygens_on_one_Si": 14, "O_O_bonds": 0}, "structure_from_the_learned_potentials": {"cell_angstrom": [10.5, 10.5, 29.0], "elements": "Si Si Si O O Si O Si O O O O O Si O Si O Si O O O Si O O Si O O O O O Si Si Si O Si Si O Si O O O O Si O Si O O O O O Si Si O O O Si Si O O O Si O O Si O O O O O O O O Hf O O O Hf O O O O O O O O O O O Hf Hf O O O O Hf O Hf Hf Hf Hf Hf O O O O Hf O Hf O Hf Hf O O O O Hf O O Hf O Hf Hf Hf O O Hf Hf O Hf Hf O O O O Hf O O O O O O O O O Ba O Ba O Ba Ca O O O Ba O O O Ba Ba Ca", "tags": "1000001001111010101000100000111111001100000110100011111111101111011010001222122122122221111112211121212112121222112111222112211122122121112212211111111111111111", "positions_angstrom": [[3.966, 6.627, 11.77], [4.351, 6.326, 8.621], [2.448, 8.462, 7.772], [2.838, 4.144, 5.932], [7.627, 9.33, 5.074], [5.653, 1.527, 7.521], [5.211, 0.767, 8.855], [7.677, 0.293, 5.768], [6.146, 0.677, 6.202], [7.385, 4.206, 11.585], [4.485, 5.237, 12.422], [3.861, 6.383, 10.148], [5.28, 7.671, 11.971], [7.079, 5.138, 5.874], [8.807, 0.064, 12.053], [1.261, 4.443, 6.182], [1.453, 3.396, 10.202], [0.442, 7.311, 6.122], [4.38, 9.675, 10.651], [1.574, 8.473, 6.388], [0.241, 3.421, 5.38], [9.214, 2.897, 5.697], [9.425, 2.548, 11.822], [8.537, 1.519, 5.038], [8.112, 7.9, 5.704], [5.745, 7.101, 8.462], [7.882, 7.853, 7.325], [10.353, 6.924, 7.573], [9.512, 4.195, 9.878], [8.948, 0.733, 16.308], [0.247, 7.366, 9.132], [9.527, 1.161, 11.062], [8.285, 7.842, 10.748], [0.804, 6.008, 9.83], [7.291, 6.694, 8.314], [4.309, 4.074, 6.61], [6.158, 10.16, 12.494], [7.579, 0.254, 13.145], [3.362, 9.729, 8.12], [4.557, 2.524, 6.922], [8.149, 4.062, 5.312], [8.451, 0.153, 7.186], [8.473, 1.536, 8.055], [9.72, 8.229, 10.062], [3.885, 0.05, 9.374], [7.405, 5.312, 7.466], [1.456, 8.433, 9.043], [3.285, 7.091, 7.686], [7.002, 2.208, 8.124], [9.685, 7.836, 5.27], [5.758, 9.086, 11.33], [8.985, 4.101, 11.489], [7.914, 6.552, 9.778], [2.653, 2.147, 12.192], [7.259, 1.745, 13.55], [9.019, 9.734, 15.61], [3.178, 1.503, 15.512], [8.969, 1.157, 9.551], [2.841, 1.192, 9.758], [4.376, 4.826, 8.045], [1.881, 1.943, 10.827], [2.651, 7.225, 12.442], [0.639, 0.846, 11.014], [0.52, 4.464, 9.363], [0.984, 4.418, 7.801], [2.951, 10.394, 15.235], [7.603, 7.891, 19.611], [9.368, 2.627, 7.295], [7.054, 8.915, 10.378], [7.318, 6.586, 5.14], [1.026, 5.926, 5.544], [5.529, 4.662, 5.684], [1.279, 10.048, 19.872], [3.859, 6.391, 22.14], [6.346, 1.144, 23.899], [3.859, 9.89, 22.142], [6.578, 3.011, 19.88], [6.388, 6.391, 21.942], [1.141, 6.387, 21.963], [5.064, 4.535, 20.189], [6.345, 4.642, 23.896], [3.547, 1.137, 23.96], [5.481, 1.071, 20.268], [8.786, 8.139, 23.962], [1.101, 4.637, 23.919], [6.346, 8.147, 23.892], [9.116, 2.884, 22.148], [4.718, 6.342, 18.316], [6.421, 9.667, 19.773], [5.847, 6.278, 16.366], [2.893, 9.63, 18.794], [8.116, 2.692, 18.582], [10.355, 9.215, 14.882], [6.388, 9.898, 21.938], [2.398, 6.388, 23.543], [8.537, 8.615, 16.691], [1.151, 3.782, 16.581], [9.03, 4.87, 18.553], [10.233, 1.136, 22.443], [9.396, 1.117, 18.226], [7.639, 9.889, 23.527], [7.046, 5.614, 14.952], [1.143, 9.889, 21.962], [2.193, 4.199, 18.406], [1.426, 5.456, 15.636], [2.398, 2.886, 23.542], [9.667, 4.181, 16.711], [10.23, 4.636, 22.445], [5.206, 8.123, 20.333], [7.639, 6.388, 23.529], [2.398, 9.888, 23.543], [9.115, 9.887, 22.146], [7.218, 5.809, 17.858], [10.457, 1.196, 20.252], [6.39, 2.887, 21.94], [1.185, 2.909, 19.83], [10.309, 4.362, 20.123], [8.22, 10.315, 19.199], [7.638, 2.885, 23.529], [3.546, 8.138, 23.959], [4.977, 4.64, 22.423], [4.158, 4.411, 18.223], [6.242, 6.377, 19.751], [1.143, 2.882, 21.96], [3.861, 2.889, 22.144], [9.303, 8.361, 18.645], [4.024, 0.838, 18.664], [1.947, 2.574, 15.132], [4.976, 8.142, 22.421], [4.978, 1.14, 22.423], [2.582, 1.406, 19.997], [1.102, 8.139, 23.92], [8.785, 4.635, 23.96], [9.957, 6.572, 18.139], [10.232, 8.138, 22.445], [7.594, 4.766, 20.092], [0.163, 9.909, 18.151], [0.046, 8.441, 20.272], [1.102, 1.14, 23.92], [8.788, 1.135, 23.961], [0.488, 2.339, 18.035], [9.116, 6.388, 22.15], [3.545, 4.64, 23.958], [5.532, 10.136, 17.998], [5.33, 2.653, 12.053], [4.68, 1.772, 14.948], [1.841, 4.581, 13.103], [9.803, 4.994, 12.55], [9.513, 6.454, 14.927], [6.738, 5.954, 12.764], [8.261, 7.531, 12.289], [4.881, 7.859, 15.76], [4.699, 4.648, 16.343], [1.608, 9.592, 13.017], [5.308, 2.751, 18.33], [7.756, 9.824, 14.492], [3.183, 1.77, 17.146], [2.472, 8.063, 16.746], [6.938, 2.952, 15.816], [5.404, 9.958, 15.514]]}, "structure_after_r2SCAN": {"cell_angstrom": [10.5, 10.5, 29.0], "elements": "Si Si Si O O Si O Si O O O O O Si O Si O Si O O O Si O O Si O O O O O Si Si Si O Si Si O Si O O O O Si O Si O O O O O Si Si O O O Si Si O O O Si O O Si O O O O O O O O Hf O O O Hf O O O O O O O O O O O Hf Hf O O O O Hf O Hf Hf Hf Hf Hf O O O O Hf O Hf O Hf Hf O O O O Hf O O Hf O Hf Hf Hf O O Hf Hf O Hf Hf O O O O Hf O O O O O O O O O Ba O Ba O Ba Ca O O O Ba O O O Ba Ba Ca", "tags": "1000001001111010101000100000111111001100000110100011111111101111011010001222122122122221111112211121212112121222112111222112211122122121112212211111111111111111", "positions_angstrom": [[3.981, 6.612, 11.755], [4.351, 6.326, 8.621], [2.448, 8.462, 7.772], [2.838, 4.144, 5.932], [7.627, 9.33, 5.074], [5.653, 1.527, 7.521], [5.259, 0.711, 8.831], [7.677, 0.293, 5.768], [6.146, 0.677, 6.202], [7.396, 4.068, 11.514], [4.507, 5.225, 12.388], [3.845, 6.375, 10.135], [5.292, 7.659, 11.915], [7.079, 5.138, 5.874], [8.87, 0.009, 11.959], [1.261, 4.443, 6.182], [1.474, 3.402, 10.176], [0.442, 7.311, 6.122], [4.372, 9.69, 10.645], [1.574, 8.473, 6.388], [0.241, 3.421, 5.38], [9.214, 2.897, 5.697], [9.543, 2.512, 11.812], [8.537, 1.519, 5.038], [8.112, 7.9, 5.704], [5.745, 7.101, 8.462], [7.882, 7.853, 7.325], [10.353, 6.924, 7.573], [9.51, 4.131, 9.831], [9.049, 0.63, 16.122], [0.246, 7.359, 9.127], [9.587, 1.138, 11.015], [8.284, 7.869, 10.712], [0.763, 5.996, 9.841], [7.291, 6.694, 8.314], [4.309, 4.074, 6.61], [6.189, 10.13, 12.453], [7.65, 0.182, 13.057], [3.362, 9.729, 8.12], [4.557, 2.524, 6.922], [8.149, 4.062, 5.312], [8.451, 0.153, 7.186], [8.473, 1.536, 8.055], [9.71, 8.247, 10.013], [3.908, 0.058, 9.354], [7.405, 5.312, 7.466], [1.47, 8.409, 9.051], [3.285, 7.091, 7.686], [7.002, 2.208, 8.124], [9.685, 7.836, 5.27], [5.76, 9.076, 11.287], [8.994, 4.028, 11.44], [7.914, 6.547, 9.778], [2.651, 2.088, 12.135], [7.368, 1.668, 13.481], [9.102, 9.63, 15.454], [3.236, 1.44, 15.265], [8.961, 1.165, 9.539], [2.9, 1.247, 9.671], [4.376, 4.826, 8.045], [1.909, 1.933, 10.754], [2.663, 7.21, 12.416], [0.686, 0.813, 10.871], [0.513, 4.454, 9.352], [0.984, 4.418, 7.801], [3.024, 10.331, 14.988], [7.672, 7.776, 19.363], [9.368, 2.627, 7.295], [7.045, 8.922, 10.314], [7.318, 6.586, 5.14], [1.026, 5.926, 5.544], [5.529, 4.662, 5.684], [1.388, 9.94, 19.64], [3.955, 6.284, 21.903], [6.442, 1.038, 23.662], [3.955, 9.784, 21.905], [6.647, 2.909, 19.65], [6.484, 6.285, 21.706], [1.237, 6.28, 21.726], [5.14, 4.428, 19.952], [6.441, 4.536, 23.66], [3.642, 1.031, 23.723], [5.562, 0.968, 20.027], [8.882, 8.032, 23.726], [1.196, 4.531, 23.683], [6.442, 8.041, 23.656], [9.211, 2.778, 21.911], [4.781, 6.242, 18.081], [6.505, 9.56, 19.538], [5.882, 6.192, 16.148], [2.989, 9.54, 18.539], [8.202, 2.582, 18.378], [10.442, 9.11, 14.737], [6.484, 9.791, 21.702], [2.494, 6.282, 23.306], [8.615, 8.508, 16.522], [1.2, 3.676, 16.379], [9.1, 4.759, 18.356], [10.329, 1.029, 22.206], [9.485, 1.007, 18.04], [7.735, 9.783, 23.29], [7.097, 5.52, 14.759], [1.238, 9.783, 21.725], [2.272, 4.089, 18.181], [1.499, 5.374, 15.482], [2.493, 2.78, 23.306], [9.716, 4.066, 16.496], [10.326, 4.529, 22.208], [5.29, 8.02, 20.094], [7.734, 6.282, 23.293], [2.493, 9.782, 23.306], [9.211, 9.78, 21.909], [7.269, 5.668, 17.626], [10.557, 1.085, 20.019], [6.486, 2.781, 21.703], [1.282, 2.805, 19.606], [10.399, 4.248, 19.893], [8.315, 10.196, 19.004], [7.734, 2.779, 23.292], [3.642, 8.032, 23.722], [5.073, 4.534, 22.187], [4.23, 4.31, 17.984], [6.312, 6.273, 19.518], [1.239, 2.776, 21.724], [3.957, 2.783, 21.907], [9.394, 8.248, 18.458], [4.119, 0.745, 18.42], [1.978, 2.485, 14.918], [5.072, 8.036, 22.184], [5.074, 1.034, 22.186], [2.681, 1.308, 19.749], [1.198, 8.033, 23.683], [8.88, 4.529, 23.724], [10.016, 6.458, 17.918], [10.327, 8.032, 22.208], [7.672, 4.662, 19.876], [0.257, 9.798, 17.938], [0.159, 8.322, 20.044], [1.198, 1.033, 23.683], [8.884, 1.028, 23.725], [0.569, 2.236, 17.816], [9.212, 6.281, 21.914], [3.641, 4.533, 23.721], [5.628, 10.048, 17.756], [5.302, 2.595, 12.147], [4.715, 1.739, 14.665], [1.852, 4.548, 12.979], [9.767, 4.987, 12.47], [9.554, 6.384, 14.821], [6.79, 5.895, 12.6], [8.257, 7.565, 12.248], [4.932, 7.775, 15.527], [4.745, 4.557, 16.103], [1.622, 9.564, 12.871], [5.396, 2.66, 18.085], [7.833, 9.708, 14.356], [3.286, 1.685, 16.896], [2.494, 7.97, 16.496], [7.081, 2.913, 15.678], [5.452, 9.872, 15.274]]}, "run_times": ["melt and quench of 2 cells with the learned potential PET-MAD, 64 runs (160 atoms): 2,040 to 4,809 s each on 4 vCPUs (AMD EPYC, Intel Xeon).", "r²SCAN relaxation, 128 runs (160 atoms): 93 to 1,182 s each on 16 vCPUs (AMD EPYC, Intel Xeon).", "HSE06 single point, 4 runs (160 atoms): 399 to 710 s each on 16 vCPUs (AMD EPYC, Intel Xeon)."]}